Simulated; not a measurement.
{"formula": "YGa2", "space_group": "P6/mmm", "property": "relaxed structure and ground state", "method": {"name": "PBE", "program": "dft", "in_general": "The crystal is relaxed with density functional theory in a plane-wave PAW code, using PBE, a GGA functional, with spin. DFT starts from a learned potential's guess (PET-MAD or PET-OMat) where that lies near the starting structure, and from the starting structure too where the guess goes far. A few collinear magnetic orders are tried wherever a moment survives, and the relaxation keeps the starting symmetry unless such an order lowers it. All this is at 0 K, for perfectly ordered crystals, without zero-point energy, spin–orbit coupling, a Hubbard U or long-range dispersion forces."}, "structure": {"cell": {"a": 4.22, "c": 4.108}, "sites": [["Y", "1a", 0, 0, 0], ["Ga", "2d", "1/3", "2/3", 0.5]], "relaxed_in": "PBE", "starting_structure": "a measured one from the Crystallography Open Database", "before_relaxation": {"space_group": "P6/mmm", "cell": {"a": 4.217, "c": 4.111}, "sites": [["Y", "1a", 0, 0, 0], ["Ga", "2d", "1/3", "2/3", 0.5]]}}, "values": {"volume_Å3_per_atom": 21.12, "density_g_per_cm3": 5.99, "formation_energy_eV_per_atom": -0.666, "band_gap_eV": 0.0, "magnetic_order": "none"}, "measured": ["Measured at an unlisted temperature: a = 4.217 Å and c = 4.111 Å (Yatsenko et al., Journal of the Less-Common Metals 64, 185, 1979; COD 1523117). The relaxed volume is 0.1% larger."], "notes_on_the_results": {"notes": ["Relaxed YGa₂: space group P6/mmm, 3 atoms in the primitive cell, 21.12 Å³ per atom, 5.99 g/cm³", "Neighbours: Y has 12 Ga at 3.19 Å. Ga has 3 Ga at 2.44 Å and 6 Y at 3.19 Å.", "Formation energy: −0.666 eV per atom, from hcp Y (space group P6_3/mmc) and α-Ga (space group Cmce).", "Magnetism: no moments. No lower state came from starting with parallel spins.", "Band gap (PBE): none, so it is a metal. The density of states at the Fermi level, averaged over about 0.1 eV, is 0.41 per eV per atom."]}, "run_times": {"this_calculation": ["PBE single point, 4 runs (3 atoms): from 3 s to 5 s (both of those: 9×9×9 k-mesh, spin-polarised, light settings) on 4 vCPUs (Intel Xeon), summing to 17 s.", "PBE relaxation, 2 runs (3 atoms, 5 steps): 7 s (9×9×9 k-mesh) and 12 s (16×16×16 k-mesh) on 4 vCPUs.", "PBE single point with band energies (3 atoms, 10×10×10 k-mesh, bands at 278 k-points): 6 s on 4 vCPUs (Intel Xeon).", "Together these used 2.8 vCPU-minutes."]}}